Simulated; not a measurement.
{"formula": "CaWO4", "space_group": "I4_1/a", "property": "the elastic constants, and the bulk, shear and Young's moduli", "method": {"name": "small strains, starting from the crystal as relaxed in r²SCAN+rVV10", "program": "our DFT code", "run_in": "r²SCAN+rVV10", "as_run": ["Our DFT code strained the relaxed crystal, in r²SCAN+rVV10."], "in_general": "The cell is strained slightly along each independent direction, its atoms are relaxed, and the elastic constants are read from the stresses, in the ground state's own method and magnetic order. The moduli are Hill's means for a dense polycrystal at 0 K. They say how a perfect crystal gives at first, and nothing of when it yields or breaks. Our DFT code, VASP or ABINIT gives the forces and stresses, and our own scripts fit the constants to them. Outside our DFT code they also relax the atoms, and they correct VASP's stress for its cutoff."}, "notes": ["Our DFT code strained the relaxed crystal, in r²SCAN+rVV10."], "structure": {"origin_choice": 2, "cell": {"a": 5.217, "c": 11.263}, "sites": [["Ca", "4a", 0, 0.25, 0.125], ["W", "4b", 0, 0.25, 0.625], ["O", "16f", 0.156, 0.0086, 0.7116]], "relaxed_in": "r²SCAN+rVV10", "starting_structure": "a measured one from the Crystallography Open Database"}, "values": {"bulk_modulus_in_GPa": 89, "shear_modulus_in_GPa": 39, "Young's_modulus_in_GPa": 103}, "notes_on_the_results": {"notes": ["Elastic constants in GPa (atoms relaxed under strains of about 1%, x along a and y in the plane of a and b): C₁₁ = 161, C₁₂ = 73.0, C₁₃ = 50.1, C₃₃ = 142, C₄₄ = 35.7, C₆₆ = 43.4, C₁₆ = −22.2.", "A polycrystal, by Hill's mean: bulk modulus 89.4 GPa, shear modulus 39.4 GPa, Young's modulus 103 GPa, Poisson's ratio 0.31."]}, "run_times": {"this_calculation": ["Our DFT code, r²SCAN+rVV10 relaxation in a fixed cell for the elastic constants, 5 runs (12 atoms, 128 k-points): from 19 s (2 steps) to 1.8 min (6 steps) on 16 vCPUs (Intel Xeon), summing to 5.1 min."]}}